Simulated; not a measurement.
{"series": "A molecule breaks one of a surface atom's bonds (the proton's relay: none; the surface: Si(100)-(2×1), with one Cl on each dimer atom; the site: 1; the bond: to *SiCl (a dimer bond); the atom's end groups: Cl; the atom's bonds to the solid: 3; the atom's replaced neighbours: 2 Ge)", "what_changes": "the etchant", "about": "These values are gathered from the members' own records, and the series may have further members that aren't given here. A pair of members is compared in the methods that have both. The methods disagree on it if two put it in opposite orders, each by more than any stated margin, and it's otherwise too close to tell if one is within that margin. Signs are counted likewise. A percentage is null where the mean size is within the margin. Agreement between methods doesn't show that they're right.", "quantities": [{"quantity": "the adsorption energy, in eV", "methods_and_checks": ["Plane-wave PAW DFT on slabs in the DFT code, with no zero-point terms. A learned potential proposed the structures, r²SCAN+rVV10 converged them, and any other method is a single point on those. Where 17 saddles from the same search were set against experiments, mostly for small molecules on silicon and metals, r²SCAN+rVV10's energy from the gas was off by 0.38 eV on average (70% of their mean size), and too low in 16. Against seven measured activation energies of eliminations from silanes, halodisilanes and germanes in the gas, r²SCAN+rVV10 with zero-point terms was off by 0.18 eV on average (8%), and missed our mark on the changes between like reactions (0.28 eV off, or about 100% of their mean size). On those molecules ωB97M-V (7%) and CCSD(T) (5%) met our marks. The highest step of one atom's removal didn't predict the measured activation energies of eight whole etches of Si and SiO₂, and missed our mark. Three of those, all by halogens or their atoms, had a stage for which no path to a stable product was found, and the other five were off by 0.8 eV on average (about 80%). RPBE has no dispersion term, so can put a state that dispersion binds, as it does a large adsorbed molecule, far too high. The methods' agreement is therefore also counted without it."], "members": [{"member": "Cl₂", "note": "Its own record lists a doubt. A search for the etchant's first reaction there has a record of its own.", "r²SCAN+rVV10": -0.18, "HSE06-D3(BJ)": -0.19, "rev-vdW-DF2": -0.16, "RPBE": 0.11, "ωB97M-V": -0.17}, {"member": "HCl", "r²SCAN+rVV10": -0.15, "HSE06-D3(BJ)": -0.17, "rev-vdW-DF2": -0.14, "RPBE": 0.05, "ωB97M-V": -0.15}], "agreement": {"margin": 0.03, "all methods but RPBE": {"on_each_member's_sign": {"agree": 2, "disagree": 0}, "on_each_pair's_order": {"agree": 0, "disagree": 0, "too_close_to_tell": 1}}, "all methods": {"on_each_member's_sign": {"agree": 0, "disagree": 2}, "on_each_pair's_order": {"agree": 0, "disagree": 0, "too_close_to_tell": 1}}, "HSE06-D3(BJ) against r²SCAN+rVV10": {"on_each_member's_sign": {"agree": 2, "disagree": 0}, "on_each_pair's_order": {"agree": 0, "disagree": 0, "too_close_to_tell": 1}, "mean_difference": -0.015, "mean_absolute_difference_as_percent_of_the_mean_size": 9.1, "mean_absolute_difference_in_changes_between_members_as_percent_of_their_mean_size": null}, "rev-vdW-DF2 against r²SCAN+rVV10": {"on_each_member's_sign": {"agree": 2, "disagree": 0}, "on_each_pair's_order": {"agree": 0, "disagree": 0, "too_close_to_tell": 1}, "mean_difference": 0.015, "mean_absolute_difference_as_percent_of_the_mean_size": 9.1, "mean_absolute_difference_in_changes_between_members_as_percent_of_their_mean_size": null}, "ωB97M-V against r²SCAN+rVV10": {"on_each_member's_sign": {"agree": 2, "disagree": 0}, "on_each_pair's_order": {"agree": 0, "disagree": 0, "too_close_to_tell": 1}, "mean_difference": 0.005, "mean_absolute_difference_as_percent_of_the_mean_size": 3.0, "mean_absolute_difference_in_changes_between_members_as_percent_of_their_mean_size": null}, "RPBE against r²SCAN+rVV10": {"on_each_member's_sign": {"agree": 0, "disagree": 2}, "on_each_pair's_order": {"agree": 0, "disagree": 0, "too_close_to_tell": 1}, "mean_difference": 0.245, "mean_absolute_difference_as_percent_of_the_mean_size": 148.5, "mean_absolute_difference_in_changes_between_members_as_percent_of_their_mean_size": null}}}, {"quantity": "the reaction energy, in eV", "methods_and_checks": ["Plane-wave PAW DFT on slabs in the DFT code, with no zero-point terms. A learned potential proposed the structures, r²SCAN+rVV10 converged them, and any other method is a single point on those. Where 17 saddles from the same search were set against experiments, mostly for small molecules on silicon and metals, r²SCAN+rVV10's energy from the gas was off by 0.38 eV on average (70% of their mean size), and too low in 16. Against seven measured activation energies of eliminations from silanes, halodisilanes and germanes in the gas, r²SCAN+rVV10 with zero-point terms was off by 0.18 eV on average (8%), and missed our mark on the changes between like reactions (0.28 eV off, or about 100% of their mean size). On those molecules ωB97M-V (7%) and CCSD(T) (5%) met our marks. The highest step of one atom's removal didn't predict the measured activation energies of eight whole etches of Si and SiO₂, and missed our mark. Three of those, all by halogens or their atoms, had a stage for which no path to a stable product was found, and the other five were off by 0.8 eV on average (about 80%). RPBE has no dispersion term, so can put a state that dispersion binds, as it does a large adsorbed molecule, far too high. The methods' agreement is therefore also counted without it."], "members": [{"member": "Cl₂", "note": "Its own record lists a doubt. A search for the etchant's first reaction there has a record of its own.", "r²SCAN+rVV10": -1.65, "HSE06-D3(BJ)": -1.56, "rev-vdW-DF2": -1.47, "RPBE": -0.02, "ωB97M-V": -1.83}, {"member": "HCl", "note": "It's to the lowest product found. The first search's product gives -0.13 eV in r²SCAN+rVV10. ", "r²SCAN+rVV10": -0.34, "HSE06-D3(BJ)": -0.32, "rev-vdW-DF2": -0.24, "RPBE": 0.7, "ωB97M-V": -0.51}], "agreement": {"margin": 0.03, "all methods but RPBE": {"on_each_member's_sign": {"agree": 2, "disagree": 0}, "on_each_pair's_order": {"agree": 1, "disagree": 0}}, "all methods": {"on_each_member's_sign": {"agree": 0, "disagree": 1, "too_close_to_tell": 1}, "on_each_pair's_order": {"agree": 1, "disagree": 0}}, "HSE06-D3(BJ) against r²SCAN+rVV10": {"on_each_member's_sign": {"agree": 2, "disagree": 0}, "on_each_pair's_order": {"agree": 1, "disagree": 0}, "mean_difference": 0.055, "mean_absolute_difference_as_percent_of_the_mean_size": 5.5, "mean_absolute_difference_in_changes_between_members_as_percent_of_their_mean_size": 5.3}, "rev-vdW-DF2 against r²SCAN+rVV10": {"on_each_member's_sign": {"agree": 2, "disagree": 0}, "on_each_pair's_order": {"agree": 1, "disagree": 0}, "mean_difference": 0.14, "mean_absolute_difference_as_percent_of_the_mean_size": 14.1, "mean_absolute_difference_in_changes_between_members_as_percent_of_their_mean_size": 6.1}, "ωB97M-V against r²SCAN+rVV10": {"on_each_member's_sign": {"agree": 2, "disagree": 0}, "on_each_pair's_order": {"agree": 1, "disagree": 0}, "mean_difference": -0.175, "mean_absolute_difference_as_percent_of_the_mean_size": 17.6, "mean_absolute_difference_in_changes_between_members_as_percent_of_their_mean_size": 0.8}, "RPBE against r²SCAN+rVV10": {"on_each_member's_sign": {"agree": 0, "disagree": 1, "too_close_to_tell": 1}, "on_each_pair's_order": {"agree": 1, "disagree": 0}, "mean_difference": 1.33, "mean_absolute_difference_as_percent_of_the_mean_size": 134.2, "mean_absolute_difference_in_changes_between_members_as_percent_of_their_mean_size": 45.0}}}]}